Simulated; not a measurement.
{"formula": "ScPO4", "space_group": "I4_1/amd", "property": "a first look at the phonon spectrum and its stability", "method": {"name": "harmonic phonons in a learned potential, starting from the crystal as relaxed in r²SCAN", "program": "the learned potential PET-OMat", "settings": {"potential": "PET-OMat"}, "run_in": "PET-OMat", "by_quantity": ["standard entropy: PET-OMat, harmonic, on a structure that the potential relaxed and DFT didn't, at 298 K", "heat capacity: PET-OMat, harmonic, at constant volume, on a structure that the potential relaxed and DFT didn't, at 298 K", "highest phonon at Γ without LO–TO splitting: PET-OMat, harmonic, on a structure that the potential relaxed and DFT didn't"], "in_general": "The potential, and not DFT, relaxes the crystal. Force constants come from moving each atom in a supercell. A potential has no electric fields or spins, so the LO–TO splitting is missing. In PET-MAD, 14 of 217 non-magnetic crystals known at room temperature have imaginary modes, and nine in ten of the stable ones' entropies lie within 8% of measured ones (CRC Handbook; Robie and Hemingway, 1995). The potential gives the forces, and no DFT is run. Our own scripts relax the crystal, and find the force constants and frequencies at the calculated wavevectors. phonopy interpolates, and the scripts sum over its modes."}, "notes": ["Dispersion: every mode's frequency in cm⁻¹ along three lines from Γ, in the reciprocal axes of the conventional cell, up to the wave that doubles the primitive cell. A point with * is interpolated."], "caution": "Some of these results are doubtful; see the notes after them.", "structure": {"origin_choice": 2, "cell": {"a": 6.591, "c": 5.793}, "sites": [["Sc", "4a", 0, 0.75, 0.125], ["P", "4b", 0, 0.25, 0.375], ["O", "16h", 0, 0.0698, 0.2065]], "relaxed_in": "r²SCAN", "starting_structure": "a measured one from the Crystallography Open Database"}, "values": {"has_no_imaginary_phonon_by_a_learned_potential": true, "lowest_optical_phonon_at_Γ_(negative_if_imaginary)_by_a_learned_potential_in_cm⁻¹": 119, "highest_phonon_at_Γ_without_the_LO_shift_by_a_learned_potential_in_cm⁻¹": 1030, "lowest_phonon_among_the_waves_that_double_the_cell_(negative_if_imaginary)_by_a_learned_potential_in_cm⁻¹": 110, "most_imaginary_phonon_(negative_or_0_if_there_is_none)_by_a_learned_potential_in_cm⁻¹": 0, "top_of_the_phonon_spectrum_by_a_learned_potential_in_cm⁻¹": 1127, "mean_phonon_frequency_by_a_learned_potential_in_cm⁻¹": 479, "ratio_of_the_lowest_phonon_gap's_upper_edge_to_its_lower_(1_if_there_is_no_gap)_by_a_learned_potential": 1.1, "zero-point_energy_by_a_learned_potential_in_meV_per_atom": 89.2, "vibrational_entropy_at_298_K_by_a_learned_potential_in_J/(K·mol_of_atoms)": 14.8, "harmonic_heat_capacity_at_298_K_by_a_learned_potential_in_J/(K·mol_of_atoms)": 16.5}, "notes_on_the_results": {"notes": ["Harmonic phonons in the learned potential PET-OMat, which learned PBE, from moving each atom in a supercell at least 11 Å across. The potential itself relaxed the crystal, to 10.80 Å³ per atom, and every value here is for that structure, which DFT didn't relax. The potential has no electric fields, so a polar insulator's LO–TO splitting is missing, and the top of its spectrum may be too low.", "Stability: no mode is imaginary at the wavevectors that were calculated. Between them the interpolation dips to 15i cm⁻¹ in a few modes, which is probably its own error. A weak instability to a uniform strain can be missed.", "At Γ the optical modes are at 119, 171 (×2), 221 (×2), 230, 248, 254 (×2), 297 (×2), 305, 311, 330, 334 (×2), 409, 451, 478 (×2), 538, 559 (×2), 611, 633, 940 (×2), 949, 968, 981 (×2), 1023 and 1030 cm⁻¹. The whole spectrum's top is 1127 cm⁻¹.", "On the zone's boundary, where a wave doubles the cell, the lowest mode at each point is 110 cm⁻¹ at q = (0, 0, 1), 141 cm⁻¹ at q = (1/2, 0, 1/2) and 154 cm⁻¹ at q = (1/2, 1/2, 0). The softest has 40% of its kinetic energy on Sc, 39% on O and 21% on P, and moves the atoms mostly perpendicular to c. Sc moves furthest. Here q is in the reciprocal axes of the conventional cell.", "Branches, with each element's share of their kinetic energy: 20 from 0 to 409 cm⁻¹ (61% O, 29% Sc, 10% P); 6 from 448 to 565 cm⁻¹ (82% O, 16% P); 2 from 611 to 655 cm⁻¹ (68% O, 28% P); 8 from 932 to 1127 cm⁻¹ (70% O, 30% P). The widest gap between them spans 277 cm⁻¹. The lowest gap runs from 409 to 448 cm⁻¹, and the frequency of its upper edge is 1.10 times that of its lower edge.", "The mean frequency is 479 cm⁻¹. By element it is 260 for Sc, 619 for P and 500 for O. At 298 K the root-mean-square displacement along one axis, averaged over all directions, is 0.077 Å for Sc, 0.072 Å for P and 0.090 Å for O. No displacement here counts as a value, and each may be far off, since they rest on the longest waves, which the interpolation makes too soft.", "The zero-point energy is 89.2 meV per atom, and the vibrational free energy, with it, is 70 meV per atom at 298 K, 1 at 600 K and −143 at 1000 K. At 298 K the entropy is 14.8 and the heat capacity at constant volume 16.5 J/(K·mol of atoms), which is 66% of 3R. These leave out anharmonicity, thermal expansion and any part of the electrons or spins.", "Along (ζ, 0, 0), ζ = 0: 0 (×3), 119, 171 (×2), 221 (×2), 230, 248, 254 (×2), 297 (×2), 305, 311, 330, 334 (×2), 409, 451, 478 (×2), 538, 559 (×2), 611, 633, 940 (×2), 949, 968, 981 (×2), 1023, 1030; ζ = 1/2*: 69, 78, 165, 178, 194, 207, 210, 221, 233, 236, 253, 280, 285, 295, 301, 301, 324, 328, 338, 382, 480, 481, 516, 518, 531, 563, 625, 634, 941, 945, 947, 988, 993, 998, 1052, 1054; ζ = 1: 110 (×2), 185 (×2), 218 (×2), 227 (×2), 233 (×2), 239 (×2), 296 (×2), 307 (×2), 315 (×2), 345 (×2), 478 (×2), 501 (×2), 565 (×2), 628 (×2), 933 (×2), 952 (×2), 997 (×2), 1076 (×2).", "Along (ζ, ζ, 0), ζ = 0: as above; ζ = 1/4*: 46, 94, 117, 140, 180, 198, 211, 227, 239, 254, 260, 278, 280, 284, 306, 316, 323, 333, 333, 396, 466, 494, 499, 528, 535, 558, 622, 635, 940, 945, 947, 974, 1007, 1019, 1028, 1032; ζ = 1/2: 154 (×2), 166 (×2), 208 (×2), 215 (×2), 232 (×2), 256 (×2), 286 (×2), 301 (×2), 325 (×2), 362 (×2), 501 (×2), 514 (×2), 538 (×2), 632 (×2), 953 (×2), 955 (×2), 1032 (×2), 1046 (×2).", "Along (0, 0, ζ), ζ = 0: as above; ζ = 1/2*: 126 (×2), 151 (×2), 155, 172 (×2), 211, 257, 277 (×2), 286, 292 (×2), 302, 319, 341 (×2), 357, 383, 463, 496 (×2), 511, 541 (×2), 629, 654, 944 (×2), 948, 957, 974 (×2), 1018, 1118; ζ = 1: 110 (×2), 185 (×2), 218 (×2), 227 (×2), 233 (×2), 239 (×2), 296 (×2), 307 (×2), 315 (×2), 345 (×2), 478 (×2), 501 (×2), 565 (×2), 628 (×2), 933 (×2), 952 (×2), 997 (×2), 1076 (×2)."], "on_the_method": {"caveats": ["Stability: no mode is imaginary at the wavevectors that were calculated. Between them the interpolation dips to 15i cm⁻¹ in a few modes, which is probably its own error."]}}, "run_times": {"this_calculation": ["The learned potential PET-OMat, relaxation, and finite-displacement phonons in a supercell (96 atoms, 72 displacements): 40 s on 4 vCPUs (Intel Xeon).", "phonopy, phonon spectrum and thermal properties from given force constants (12 atoms): 3 s on 4 vCPUs (Intel Xeon).", "phonopy, phonon dispersion from given force constants (12 atoms): 2 s on 4 vCPUs (Intel Xeon).", "Together these used 3.0 vCPU-minutes."]}}